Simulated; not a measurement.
{"formula": "Rb2SrNpO4", "space_group": "P2/m", "property": "Mössbauer parameters", "of": {"nucleus": "237Np"}, "method": {"name": "r²SCAN", "program": "dft", "known_error": "In our tests its isomer shifts missed 6 measured ones by 6 mm/s on average, of a range of 92."}, "notes": ["The parameters are for atoms at rest. They are calculated with harder PAW data than usual. Velocities are for the γ ray of 59.54 keV. They are calculated without the U, on the structure and in the magnetic order that r²SCAN+U gave. The coupling is eQVzz, for the ground level's tabulated quadrupole moment Q of +3886 mb (Stone, IAEA, INDC(NDS)-0833, 2021).", "The isomer shift is against NpAl₂, from the density at the nucleus by a straight line that is fitted to the measured shifts of 6 sites. So few sites, of which only one is in a metal, make the known error itself unsure. The one of Np(VI) was missed by 16 mm/s when it was left out of the fit. We haven't compared this nucleus's calculated couplings with measured ones.", "Spin–orbit coupling is left out, which can move the gradients at and beside Np. In our tests it moved some heavy elements' by next to nothing, and Bi's in Bi₂Se₃ by over half.", "The gradients are those of the magnetic state, whose order, uneven filling of the orbitals or slight distortion can give a site a gradient or an asymmetry that the structure's symmetry forbids.", "The remaining notes are on the crystal's structure and ground state.", "The ground state's moments on neptunium are the spins alone, without the orbital moments that spin–orbit coupling brings. The real moments on neptunium, and their order, may be quite different, or they may vanish.", "With spin–orbit coupling a gap in r²SCAN+U is usually too narrow, so it needn't be nearer the real one than the gap without.", "r²SCAN+U can choose the wrong magnetic order, or give one to a crystal that really has none."], "caution": "The crystal's structure or ground state is in some doubt; see the notes after the results.", "structure": {"cell": {"a": 6.327, "b": 3.639, "c": 6.849, "beta": 108.09}, "sites": [["Rb", "1a", 0, 0, 0], ["Rb", "1e", 0.5, 0.5, 0], ["Sr", "1f", 0, 0.5, 0.5], ["Np", "1g", 0.5, 0, 0.5], ["O", "2m", 0.2653, 0, 0.6784], ["O", "2n", 0.2939, 0.5, 0.3172]], "relaxed_in": "r²SCAN+U (U = 1 eV on Np)", "starting_structure": "a calculated one from the Alexandria database"}, "values": {"sites": {"Np": {"isomer_shift_mm_per_s": -5, "quadrupole_coupling_mm_per_s": null}}}, "ground_state": {"method": "r²SCAN+U", "program": "dft", "energy_above_hull_meV_per_atom": 0, "magnetic_order": "ferromagnetic", "kind_of_order_is_decided_in_this_method": false}, "notes_on_the_results": {"notes": ["At Np the calculation gives a quadrupole coupling eQVzz of +82.52 mm/s, from Vzz = +42.2 at 76° to its shortest bond (to O) and η = 0.07, with Vzz in 10²¹ V/m².", "No quadrupole coupling is given as a value, since the f shell may be partly filled, and this calculation can't be relied on for which of its orbitals are filled.", "No hyperfine field is given, since at Np it usually comes mostly from the 5f electrons' orbital moment, which needs spin–orbit coupling.", "The remaining notes are on the crystal's structure and ground state.", "The magnetic order is undecided, since the lowest states are too close to rank with confidence.", "The gap depends on the order: in r²SCAN+U and on the same k-points, another state, with opposed spins and no net moment, has a gap that is 0.14 eV wider.", "The electrons with a U may settle in several states, and this is the lowest that a search found in this cell."]}, "run_times": {"this_property": ["r²SCAN single point (8 atoms, 60 k-points, spin-polarised): 26 s on 4 vCPUs (Intel Xeon).", "r²SCAN single point (8 atoms, 250 k-points, spin-polarised): 8 s on 16 vCPUs (AMD EPYC).", "r²SCAN single point with electric field gradients (8 atoms, 250 k-points, spin-polarised, 800 eV cutoff): 34 s on 16 vCPUs (Intel Xeon).", "Together these used 13 vCPU-minutes."]}}